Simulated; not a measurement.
{"formula": "Mg3Zr", "space_group": "Pm-3m", "property": "orbital make-up of the electronic states", "method": {"name": "r²SCAN, with Löwdin's projections of the states", "program": "our DFT code", "known_error": "In our tests on 61 crystals, our DFT code and VASP agreed within 0.05 eV on a centre and 1 point on a share nine times in ten, but another choice of orbitals often changes a share by 10 to 60% of itself, and typically moves a centre by 0.1 eV, or by 0.3 for an early metal's d and 0.7 for a metal's p."}, "notes": ["Our DFT code projects the states on free atoms' orbitals, made orthogonal by Löwdin's method, and our own script averages over energy, so counts and shares are approximate.", "A shell's centre is the mean energy of the middle 80% of its filled states, over all its element's atoms, and its marks are the means around their 10% and 90% points. Its count includes its share of the bonds, so a formally empty shell has one too.", "Energies are from the Fermi level, and states are counted down to −17 eV. A shell may have gaps between its marks, so its centre is a mean and needn't be a level. Weight in a distant band can pull a mark far out, and the centre too.", "Densities of states are of both spins, and are converged to about 5%, except beside narrow peaks and in dips. Those at the Fermi level are averaged over about 0.1 eV, so beside a steep edge they take in its tail.", "The rest of the states lies in shells that aren't named, such as most elements' outer s, or in no orbital, as between the atoms. Most metals' empty p shells aren't projected on, so their neighbours' counts and shares take in part of that weight.", "The remaining notes are on the crystal's structure and ground state.", "r²SCAN can give a metal moments that are too large, or that the real one lacks, and can choose the wrong order."], "caution": "The crystal's structure or ground state is in some doubt; see the notes after the results.", "values": {"filled_shells": {"Zr 4d": {"electrons_per_atom": 3.8, "centre_eV": -1.41, "lower_mark_eV": -3.0, "upper_mark_eV": -0.5}}, "states_at_the_fermi_level_per_eV_per_atom": 0.71, "mean_states_per_eV_per_atom_in_ranges_from_the_fermi_level": {"−1.5 to 0 eV": 0.63, "−0.3 to 0 eV": 0.39, "0 to 0.3 eV": 1.02, "0 to 1.5 eV": 0.6}, "shares_at_the_fermi_level_percent": {"Zr 4d": 67, "the rest": 33}, "states_at_the_fermi_level_per_eV_per_atom_of_its_element": {"Zr 4d": 1.91}}, "structure": {"cell": {"a": 4.456}, "sites": [["Mg", "3c", 0, 0.5, 0.5], ["Zr", "1a", 0, 0, 0]], "relaxed_in": "r²SCAN", "starting_structure": "a calculated one from the Materials Project"}, "ground_state": {"method": "r²SCAN", "program": "our DFT code", "energy_above_hull_meV_per_atom": 37, "magnetic_order": "antiferromagnetic"}, "notes_on_the_results": {"notes": ["Within 1.5 eV of the Fermi level the density of states, per eV and atom and averaged over about 0.1 eV, is highest (1.66) at −1.00 eV. It stays above half of that from −1.23 to −0.83 eV. Within 1.5 eV of the Fermi level it is lowest (0.19) at −0.65 eV.", "The remaining notes are on the crystal's structure and ground state.", "Another structure of this formula, one from Alexandria in space group P4/nmm, lies 24 meV per atom below the crystal."]}, "run_times": {"this_property": ["Our DFT code, r²SCAN single point with density of states (8 atoms, 7×7×7 k-mesh, 13×13×13 k-mesh for the density of states, spin-polarised): 10 s on 16 vCPUs (Intel Xeon)."]}}